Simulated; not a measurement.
{"formula": "Sm3BeCrS7", "space_group": "P6_3", "property": "magnetic ground state among collinear orders", "method": {"name": "r²SCAN", "program": "our DFT code", "known_error": "On insulators without a U in our tests, it told rightly whether a magnet has a net moment or is an antiferromagnet in 124 of 135, missed measured ordered moments by 0.4 μB on average, and gave an order to 9 of 22 that really have none. Its competing phases and elements may have used one too. Put on one zero, their energies agreed within 0.13 meV per atom in nine of ten, but about one magnetic run in fifty ended in another state."}, "notes": ["The moments are spins alone, and a site's is that within a sphere whose radius is about 0.4 of its atom's shortest bond.", "Sm is calculated as trivalent, with its 4f electrons held in the core, so their moment and levels are left out. Its PAW file is pslibrary's, regenerated with an added f projector that was set by agreement with VASP.", "Sm's empty 4f level may really lie below the conduction band, and narrow the gap."], "caution": "Some of these results are doubtful; see the notes after them.", "structure": {"cell": {"a": 9.753, "c": 6.05}, "sites": [["Sm", "6c", 0.1538, 0.3934, 0], ["Be", "2b", "1/3", "2/3", 0.413], ["Cr", "2a", 0, 0, 0.322], ["S", "2b", "1/3", "2/3", 0.7608], ["S", "6c", 0.0906, 0.223, 0.5779], ["S", "6c", 0.1032, 0.58, 0.2832]], "relaxed_in": "r²SCAN", "starting_structure": "a calculated one from the Materials Project"}, "values": {"magnetic_order_without_4f_moments": "antiferromagnetic", "kind_of_order_is_decided_in_this_method": true, "net_moment_without_4f_moments_μB_per_formula_unit": 0.0, "site_moments_without_4f_moments_μB": {"Cr": [2.64, -2.64]}, "list_of_orders": [{"order": "the ground state's order (spins opposed in all of the Cr–Cr pairs at 3.04 Å and none at 9.74 Å)", "energy_meV_per_magnetic_atom": -58}, {"order": "spins opposed in all of the Cr–Cr pairs at 3.04 Å and 2/3 at 9.74 Å", "energy_meV_per_magnetic_atom": -58}, {"order": "spins opposed in half of the Cr–Cr pairs at 3.04 Å and 2/3 at 9.74 Å", "energy_meV_per_magnetic_atom": -32}, {"order": "spins opposed in half of the Cr–Cr pairs at 3.04 Å and none at 9.74 Å", "energy_meV_per_magnetic_atom": -31}, {"order": "parallel spins", "energy_meV_per_magnetic_atom": 0}]}, "ground_state": {"method": "r²SCAN", "program": "our DFT code", "energy_above_hull_meV_per_atom": 34}, "notes_on_the_results": {"notes": ["By their coarse meshes of k-points, the list's energies can be several meV off.", "Spins are opposed in all of the Cr–Cr pairs at 3.03 Å. The spins form alternating (001) layers, 3.0 Å apart.", "This is the lowest state found from seven collinear starts. The list's distances and energies, per Cr, are from rougher runs with fewer k-points, on the structure relaxed from parallel spins. With the two compared states relaxed and with the full k-points, this state lies 59 meV per Cr below parallel spins. The list leaves out further states, from +0.2 up.", "Without a U, the gap in r²SCAN of a compound with moments on an open d shell can be several times too narrow."]}}